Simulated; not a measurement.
{"material": "amorphous Ti₀.₆Zr₀.₄O₂ on monolayer MoTe₂", "family": "amorphous insulators on monolayer channels", "design": {"channel": "MoTe2", "host": "Ti", "guest": "Zr", "share": 0.4, "nitrogen": 0}, "what": "one cell of amorphous Ti₀.₆Zr₀.₄O₂", "formula": "Ti21Zr14O70", "method": "Quenched from the melt with the learned potential PET-MAD, which also gave the vibrations, and relaxed with its cell in r²SCAN (our DFT code). The gap with vibrations is from one snapshot, so its difference from the gap at rest is noisy. A gap is at Γ. It passes over one filled level for every 20 anions, and up to as many empty ones that are spread over fewer than ten atoms. The optical permittivity is from r²SCAN in VASP.", "check_against_measurements": {"summary": "This method failed its check, against 20 barriers for holes by photoemission on MoS₂ and WS₂ of one or more layers. A change of insulator was 1.31 eV off (root mean square), where 0.5 was allowed and predicting no change gives 1.28. The values were 1.0 eV off, and the worst, one each of TiO₂ and ZnO, 2.5 eV. Three changes of channel on silica were 0.95 eV off, against 0.57. Six conduction edges by internal photoemission were from 0.4 eV too low to 1.4 eV too high. These figures are from before hydrogen was tethered to the anions in the melt. The channel's gap, which the barrier for electrons subtracts, is unchecked, as are the density, the permittivity and the bonds.", "properties": {}}, "caveats": ["By our own rule, a cell is partly crystallised if its cations' strongest Bragg peak is over half a perfect crystal's. Glassy ones have 0.15 to 0.4 of it, and some lie between.", "The hybrid's gaps of these glasses can miss those of real films by about 2 eV either way. Silica's is 9.9 eV against a measured 8.9 (Afanas'ev and Stesmans, 2000)."], "quench_ps": 14.7, "partly_crystallised": false, "density_g_cm3": 4.171, "optical_permittivity_zz": 4.78, "gap_ev": {"r2scan": 3.454, "hse06": 4.564, "dielectric_dependent_pbe0": 4.94, "dielectric_dependent_pbe0_with_vibrations": 4.866}, "cations": {"Ti": {"anions_around": 5.381, "median_bond_angstrom": 1.919}, "Zr": {"anions_around": 6.214, "median_bond_angstrom": 2.131}}, "largest_force_left_ev_angstrom": 0.031, "structure_from_learned_potential": {"lattice_angstrom": [[11.083, 0.0, 0.0], [0.0, 11.083, 0.0], [0.0, 0.0, 11.083]], "sites_fractional": [["O", 0.2992, 0.3557, 0.9242], ["Ti", 0.0102, 0.1544, 0.9646], ["Zr", 0.5316, 0.177, 0.1574], ["O", 0.1182, 0.7778, 0.0033], ["Ti", 0.1677, 0.5448, 0.56], ["Ti", 0.7066, 0.2526, 0.6547], ["O", 0.3314, 0.4328, 0.7274], ["O", 0.701, 0.9136, 0.9067], ["O", 0.6719, 0.2686, 0.2265], ["O", 0.4581, 0.5854, 0.269], ["O", 0.6475, 0.0727, 0.0592], ["O", 0.8629, 0.2606, 0.6334], ["O", 0.4927, 0.2712, 0.6383], ["Zr", 0.6816, 0.8886, 0.0946], ["O", 0.6727, 0.4149, 0.6596], ["Zr", 0.822, 0.7595, 0.3424], ["Ti", 0.0368, 0.2169, 0.2992], ["Zr", 0.5953, 0.7706, 0.8353], ["Ti", 0.0281, 0.876, 0.5965], ["Ti", 0.7075, 0.4446, 0.8652], ["O", 0.1298, 0.8219, 0.4751], ["O", 0.5001, 0.8513, 0.6963], ["O", 0.459, 0.0495, 0.5535], ["O", 0.0031, 0.8457, 0.2682], ["O", 0.1842, 0.5565, 0.9027], ["Ti", 0.4916, 0.1983, 0.4764], ["Zr", 0.8587, 0.6471, 0.7456], ["O", 0.5163, 0.1023, 0.3319], ["O", 0.7802, 0.4084, 0.4031], ["Zr", 0.4294, 0.7246, 0.1677], ["O", 0.3499, 0.0966, 0.1675], ["O", 0.9008, 0.6073, 0.2671], ["O", 0.9755, 0.3648, 0.2634], ["O", 0.8636, 0.4758, 0.826], ["O", 0.8864, 0.1371, 0.3261], ["Zr", 0.2679, 0.2403, 0.065], ["O", 0.9975, 0.7864, 0.7377], ["Ti", 0.933, 0.9858, 0.212], ["Zr", 0.6911, 0.5254, 0.5024], ["O", 0.0824, 0.4674, 0.6732], ["O", 0.2574, 0.7702, 0.2136], ["O", 0.5445, 0.7774, 0.0156], ["O", 0.7462, 0.7253, 0.1526], ["Zr", 0.3632, 0.4403, 0.3057], ["Ti", 0.7637, 0.2573, 0.3538], ["O", 0.5347, 0.8676, 0.2306], ["O", 0.0738, 0.3105, 0.9844], ["O", 0.8856, 0.7063, 0.9358], ["O", 0.2094, 0.5151, 0.2185], ["Ti", 0.3766, 0.5353, 0.8821], ["O", 0.2985, 0.9279, 0.7931], ["O", 0.3132, 0.9574, 0.3689], ["O", 0.2524, 0.6709, 0.6262], ["O", 0.3533, 0.6138, 0.0353], ["O", 0.9941, 0.1269, 0.1246], ["Ti", 0.7654, 0.9296, 0.6065], ["O", 0.3389, 0.2294, 0.4177], ["Ti", 0.4341, 0.4313, 0.588], ["Zr", 0.5041, 0.9235, 0.4052], ["O", 0.4451, 0.2017, 0.9957], ["O", 0.433, 0.6653, 0.8049], ["O", 0.9161, 0.0133, 0.5937], ["Ti", 0.4093, 0.7163, 0.6231], ["O", 0.4249, 0.7784, 0.476], ["O", 0.6676, 0.9242, 0.4816], ["O", 0.6587, 0.265, 0.8331], ["O", 0.7192, 0.0659, 0.7056], ["O", 0.0325, 0.9939, 0.8705], ["O", 0.1165, 0.0377, 0.301], ["O", 0.1286, 0.013, 0.6402], ["Ti", 0.28, 0.1115, 0.3125], ["Zr", 0.1405, 0.388, 0.8277], ["Ti", 0.4264, 0.0105, 0.7187], ["O", 0.7425, 0.7995, 0.7078], ["O", 0.5148, 0.4444, 0.8847], ["O", 0.6819, 0.6753, 0.4028], ["O", 0.3201, 0.1501, 0.7513], ["O", 0.0293, 0.5597, 0.0932], ["O", 0.6827, 0.6127, 0.8232], ["O", 0.8507, 0.1465, 0.9137], ["O", 0.8349, 0.5871, 0.5838], ["O", 0.7329, 0.467, 0.0258], ["O", 0.1907, 0.2507, 0.2337], ["Ti", 0.989, 0.8441, 0.9333], ["Ti", 0.1914, 0.0476, 0.8021], ["Ti", 0.177, 0.6286, 0.0529], ["Zr", 0.8453, 0.596, 0.0792], ["O", 0.296, 0.4616, 0.489], ["O", 0.0784, 0.2339, 0.457], ["O", 0.6708, 0.205, 0.4884], ["O", 0.4157, 0.3296, 0.1797], ["O", 0.8889, 0.8209, 0.5076], ["O", 0.7818, 0.9305, 0.2584], ["Ti", 0.7032, 0.0856, 0.8798], ["Ti", 0.043, 0.5133, 0.2709], ["O", 0.5079, 0.5797, 0.5904], ["O", 0.509, 0.3879, 0.4388], ["Ti", 0.1687, 0.8689, 0.3259], ["O", 0.1922, 0.11, 0.9649], ["Zr", 0.4527, 0.2683, 0.8304], ["Zr", 0.0151, 0.1666, 0.6091], ["O", 0.0782, 0.5619, 0.4258], ["O", 0.8957, 0.9178, 0.059], ["O", 0.5253, 0.0767, 0.8238], ["O", 0.0863, 0.2162, 0.7694]]}, "structure_after_r2scan": {"lattice_angstrom": [[11.014, -0.025, 0.042], [-0.025, 11.15, -0.058], [0.042, -0.058, 11.029]], "sites_fractional": [["O", 0.2906, 0.3503, 0.9035], ["Ti", 0.0035, 0.1491, 0.976], ["Zr", 0.5306, 0.1794, 0.1577], ["O", 0.1244, 0.7789, 0.9939], ["Ti", 0.1719, 0.5609, 0.5832], ["Ti", 0.7269, 0.2491, 0.6631], ["O", 0.2911, 0.4746, 0.7114], ["O", 0.7073, 0.9112, 0.9053], ["O", 0.6707, 0.2766, 0.2086], ["O", 0.4681, 0.5877, 0.2686], ["O", 0.6436, 0.0677, 0.0591], ["O", 0.8814, 0.2594, 0.6245], ["O", 0.4505, 0.2865, 0.64], ["Zr", 0.6901, 0.89, 0.0936], ["O", 0.6755, 0.4052, 0.6644], ["Zr", 0.8181, 0.754, 0.348], ["Ti", 0.0139, 0.2202, 0.2903], ["Zr", 0.608, 0.7612, 0.8317], ["Ti", 0.0343, 0.8724, 0.5942], ["Ti", 0.7082, 0.4418, 0.8637], ["O", 0.1343, 0.8335, 0.4681], ["O", 0.51, 0.851, 0.6989], ["O", 0.4511, 0.0529, 0.555], ["O", 0.0107, 0.8151, 0.2585], ["O", 0.1849, 0.5532, 0.9192], ["Ti", 0.4799, 0.2056, 0.4865], ["Zr", 0.8808, 0.6248, 0.7408], ["O", 0.548, 0.1187, 0.3394], ["O", 0.7605, 0.3965, 0.4015], ["Zr", 0.4444, 0.7222, 0.1624], ["O", 0.3484, 0.108, 0.1773], ["O", 0.8916, 0.5983, 0.2792], ["O", 0.9911, 0.378, 0.2912], ["O", 0.8706, 0.4557, 0.8293], ["O", 0.8677, 0.1644, 0.3528], ["Zr", 0.2693, 0.2477, 0.0612], ["O", 0.0064, 0.7819, 0.7387], ["Ti", 0.948, 0.9574, 0.1981], ["Zr", 0.6816, 0.5182, 0.5051], ["O", 0.0553, 0.5227, 0.6988], ["O", 0.2655, 0.7637, 0.1988], ["O", 0.5594, 0.7716, 0.014], ["O", 0.7489, 0.7258, 0.1584], ["Zr", 0.3688, 0.4462, 0.3056], ["Ti", 0.7259, 0.2472, 0.3582], ["O", 0.5407, 0.8728, 0.2291], ["O", 0.0569, 0.3079, 0.9803], ["O", 0.8915, 0.6952, 0.9341], ["O", 0.2138, 0.519, 0.2298], ["Ti", 0.3668, 0.5378, 0.8777], ["O", 0.3002, 0.9216, 0.8013], ["O", 0.3124, 0.9653, 0.3587], ["O", 0.2508, 0.6973, 0.6234], ["O", 0.362, 0.6115, 0.0345], ["O", 0.9683, 0.1264, 0.1364], ["Ti", 0.7713, 0.923, 0.6069], ["O", 0.3407, 0.231, 0.4014], ["Ti", 0.4134, 0.4414, 0.5896], ["Zr", 0.5069, 0.9357, 0.4021], ["O", 0.4416, 0.1975, 0.9952], ["O", 0.4364, 0.6663, 0.805], ["O", 0.9242, 0.0075, 0.5898], ["Ti", 0.415, 0.7241, 0.6221], ["O", 0.4313, 0.79, 0.4769], ["O", 0.6698, 0.92, 0.4809], ["O", 0.6606, 0.2615, 0.8371], ["O", 0.7319, 0.0617, 0.7081], ["O", 0.031, 0.9935, 0.8719], ["O", 0.1083, 0.0131, 0.2718], ["O", 0.134, 0.0087, 0.6471], ["Ti", 0.2542, 0.1164, 0.3115], ["Zr", 0.1155, 0.3968, 0.8292], ["Ti", 0.427, 0.0048, 0.7211], ["O", 0.7553, 0.7955, 0.7083], ["O", 0.5045, 0.441, 0.8652], ["O", 0.6787, 0.6696, 0.4091], ["O", 0.3238, 0.1386, 0.7585], ["O", 0.0348, 0.5746, 0.1105], ["O", 0.6933, 0.6032, 0.8127], ["O", 0.851, 0.1452, 0.9135], ["O", 0.8303, 0.5787, 0.582], ["O", 0.7279, 0.4766, 0.0243], ["O", 0.1702, 0.2412, 0.2154], ["Ti", 0.9959, 0.8325, 0.9158], ["Ti", 0.1934, 0.0413, 0.8086], ["Ti", 0.1837, 0.6378, 0.0651], ["Zr", 0.8473, 0.5955, 0.0872], ["O", 0.2856, 0.4675, 0.4842], ["O", 0.1016, 0.1876, 0.4325], ["O", 0.6546, 0.2075, 0.5171], ["O", 0.4096, 0.3363, 0.1723], ["O", 0.8935, 0.8142, 0.5093], ["O", 0.7976, 0.9303, 0.2604], ["Ti", 0.704, 0.0791, 0.88], ["Ti", 0.0482, 0.5284, 0.2905], ["O", 0.5044, 0.5827, 0.5904], ["O", 0.5046, 0.3919, 0.4438], ["Ti", 0.1738, 0.8631, 0.3137], ["O", 0.1847, 0.1127, 0.97], ["Zr", 0.4575, 0.2615, 0.8322], ["Zr", 0.0283, 0.1588, 0.5958], ["O", 0.0832, 0.5801, 0.4453], ["O", 0.8985, 0.9056, 0.0499], ["O", 0.5316, 0.0761, 0.819], ["O", 0.1029, 0.2362, 0.7436]]}, "run_times": ["r²SCAN and HSE06 on the channel in our DFT code, 2 runs (3 to 12 atoms): 17 to 235 s each on 16 vCPUs (AMD EPYC, Intel Xeon).", "melt, quench and vibrations of the glass with PET-MAD, 6 runs (105 atoms): 2,243 to 2,755 s each on 4 vCPUs (AMD EPYC).", "r²SCAN relaxation of the glass in our DFT code, 6 runs (105 atoms): 144 to 437 s each on 16 vCPUs (AMD EPYC, Intel Xeon).", "levels of the glass in our DFT code, once with HSE06 and twice with dielectric-dependent PBE0, 6 runs (105 atoms): 324 to 544 s each on 16 vCPUs (AMD EPYC, Intel Xeon).", "melt and quench of the film with PET-MAD, 16 runs (153 atoms): 1,922 to 3,632 s each on 4 vCPUs (AMD EPYC, Intel Xeon).", "relaxation of the sheet on the film with PET-MAD and D3, 16 runs (189 atoms): 472 to 1,123 s each on 4 vCPUs (AMD EPYC).", "r²SCAN+rVV10 relaxation of the stack in our DFT code, 16 runs (189 atoms): 152 to 613 s each on 16 vCPUs (AMD EPYC, Intel Xeon)."]}